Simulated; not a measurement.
{"formula": "MgCr2O7", "space_group": "P2_1", "property": "effective masses", "method": {"name": "r²SCAN without spin–orbit coupling or phonons, as the bare bands' conductivity masses, averaged over each edge's carriers at 300 K", "program": "The DFT code and BoltzTraP2 26.3.1"}, "notes": ["A carrier's mass is the harmonic mean over directions.", "The distance to the next band is the least at one k-point, among the states within 0.1 eV of the edge.", "A density-of-states mass gives the effective density of states at 300 K, and can lie under the conductivity mass where a band isn't parabolic.", "Coordinates of k are in the reciprocal axes of the conventional cell.", "The remaining notes are on the crystal's structure and ground state.", "In a chromate or an alkali metal's vanadate, the gap in r²SCAN can be too wide, as four were by 15 to 23% in our tests."], "caution": "Some of these results are doubtful; see the notes after them.", "values": {"electron_mass_mₑ": 11, "electron_masses_by_direction_mₑ": {"at 6° from [101]": 7.4, "along b": 8.7, "at 7° from [10−1]": 46}, "electron_density_of_states_mass_mₑ": 10, "effective_density_of_conduction_states_at_300_K_per_cm3": 8.3e+20, "conduction_bottom_at": "zone-boundary point k = (0, 0, 0.5)", "distance_to_the_next_conduction_band_eV": 0.0, "hole_mass_mₑ": 9.6, "hole_masses_by_direction_mₑ": {"at 6° from the normal to the bc plane": 7.2, "along b": 7.3, "at 6° from c": 26}, "hole_density_of_states_mass_mₑ": 8.1, "effective_density_of_valence_states_at_300_K_per_cm3": 5.8e+20, "valence_top_at": "Γ", "distance_to_the_next_valence_band_eV": 0.02}, "structure": {"cell": {"a": 6.669, "b": 6.744, "c": 6.56, "beta": 103.74}, "sites": [["Mg", "2a", 0.0299, 0, 0.1471], ["Cr", "2a", 0.0828, 0.5017, 0.348], ["Cr", "2a", 0.4384, 0.5818, 0.7591], ["O", "2a", 0.0316, 0.6904, 0.1894], ["O", "2a", 0.0592, -0.0009, 0.4865], ["O", "2a", 0.2784, 0.498, 0.8899], ["O", "2a", 0.0477, 0.3064, 0.1996], ["O", "2a", 0.3334, 0.5097, 0.4933], ["O", "2a", 0.4433, 0.8136, 0.7669], ["O", "2a", 0.3317, 0.9881, 0.1595]], "relaxed_in": "r²SCAN", "starting_structure": "a calculated one from the Materials Project"}, "ground_state": {"method": "r²SCAN", "program": "dft", "energy_above_hull_meV_per_atom": 54, "magnetic_order": "none"}, "notes_on_the_results": {"notes": ["The remaining notes are on the crystal's structure and ground state.", "The crystal's relaxation moved far from the starting structure.", "The crystal lies 54 meV per atom above another structure of this formula, one from our own calculations in space group R-3."], "on_the_method": {"known_error": "We have no test on bands as narrow as its electrons' and holes', whose masses depend strongly on the functional, and whose real carriers often hop as small polarons."}}, "run_times": {"this_property": ["r²SCAN single point with band energies, 4 runs (20 atoms, 36 k-points): from 14 s (bands at 62 k-points) to 52 s (bands at 320 k-points) on 16 vCPUs (AMD EPYC), summing to 2.5 min.", "BoltzTraP2, band interpolation and Boltzmann transport (20 atoms, 9 bands, 322 irreducible k-points): 6 s on 4 vCPUs (AMD EPYC).", "Together these used 40 vCPU-minutes."]}}